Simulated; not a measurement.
{"formula": "TmCu4Al8", "space_group": "I4/mmm", "property": "electric field gradients and quadrupole couplings", "method": {"name": "r²SCAN", "program": "our DFT code", "known_error": "In our tests on 74 crystals, 83 quadrupole couplings of various elements lay typically 10% from the measured ones, and within 25% four times in five, though small ones can be far off."}, "notes": ["The gradients are for atoms at rest. Vzz is the tensor's principal value of largest size. A coupling is the size of eQVzz/h, for the isotope's tabulated quadrupole moment Q (Stone, IAEA, INDC(NDS)-0833, 2021). A site's number counts its element's sites in the structure's order.", "In our tests on five metals of lanthanides with 4f in the core, each relaxed in both codes, our DFT code's and VASP's gradients at atoms other than the lanthanide and Pt differed by up to a quarter, and small ones and their asymmetries by more.", "Any hyperfine field from the 4f moments of Tm is left out.", "The remaining notes are on the crystal's structure and ground state.", "Tm is calculated as trivalent, with its 4f electrons held in the core, so their moment and levels are left out. Its PAW file is pslibrary's, regenerated with an added f projector that was set by agreement with VASP."], "caution": "Some of these results are doubtful; see the notes after them.", "values": {"sites": {"Tm": {"Vzz_1e21_V_per_m2": null}, "Cu": {"Vzz_1e21_V_per_m2": -2.12, "asymmetry": 0.56, "Vzz_axis": "at 17° to its shortest bond (to Cu)", "isotope": "63Cu", "quadrupole_coupling_size_MHz": 11.3, "highest_NQR_line_MHz": 5.92}, "Al1": {"Vzz_1e21_V_per_m2": 1.5, "asymmetry": 0.48, "isotope": "27Al", "quadrupole_coupling_size_MHz": 5.32, "highest_NQR_line_MHz": 1.53}, "Al2": {"Vzz_1e21_V_per_m2": 1.49, "asymmetry": 0.06, "isotope": "27Al", "quadrupole_coupling_size_MHz": 5.29, "highest_NQR_line_MHz": 1.59}}}, "structure": {"cell": {"a": 8.72, "c": 5.073}, "sites": [["Tm", "2a", 0, 0, 0], ["Cu", "8f", 0.25, 0.25, 0.25], ["Al", "8i", 0.3478, 0, 0], ["Al", "8j", 0.2817, 0.5, 0]], "relaxed_in": "r²SCAN", "starting_structure": "a calculated one from the Materials Project"}, "ground_state": {"method": "r²SCAN", "program": "our DFT code", "energy_above_hull_meV_per_atom": 0, "magnetic_order_without_4f_moments": "none"}, "notes_on_the_results": {"notes": ["In 10²¹ V/m², Vzz comes out as −0.75 (asymmetry 0.00) at Tm. That isn't given as a value, since the 4f electrons are frozen as a round shell, which leaves out their own gradient.", "By Löwdin's projections, Cu's d orbitals hold 9.70 electrons, and dxy + dx²−y² − (dxz + dyz)/2 − dz² is −0.03, with z along the axis of Vzz. These counts move charge from anions to cations, so they compare only between sites with like neighbours, and to about 0.03 electron. A positive imbalance makes Vzz more positive, but uneven p orbitals, which aren't counted, often outweigh it.", "At Al1 and Al2, a coarser mesh of k-points may change the gradient by up to a quarter, or by 0.04 × 10²¹ V/m² where it is small."]}, "run_times": {"this_property": ["Our DFT code, r²SCAN single point with electric field gradients (13 atoms, 1,215 k-points): 8 s on 16 vCPUs (AMD EPYC).", "Our DFT code, r²SCAN single point with electric field gradients (13 atoms, 500 k-points): 20 s on 4 vCPUs (AMD EPYC).", "Our DFT code, r²SCAN single point (13 atoms, 500 k-points): 22 s on 4 vCPUs (AMD EPYC).", "Together these used 4.9 vCPU-minutes."]}}